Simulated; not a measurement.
{"formula": "PdAu3", "space_group": "Pm-3m", "property": "relaxed structure and ground state", "method": {"name": "LAK", "program": "VASP 6.6.1", "in_general": "The crystal is relaxed with density functional theory in VASP, a plane-wave PAW code, using LAK, a meta-GGA functional, with spin. DFT starts from a learned potential's guess (PET-MAD or PET-OMat) where that lies near the starting structure, and from the starting structure too where the guess goes far. A few collinear magnetic orders are tried wherever a moment survives, and the relaxation keeps the starting symmetry unless such an order lowers it. All this is at 0 K, for perfectly ordered crystals, without zero-point energy, spin–orbit coupling, a Hubbard U or long-range dispersion forces. VASP gives the energies, forces and stresses, and our own optimiser moves the atoms and the cell, with the stress corrected for the finite cutoff.", "caveats": ["It usually exists as a random alloy. This is an ordered model of it, of the Cu₃Au type."]}, "structure": {"cell": {"a": 4.19}, "sites": [["Pd", "1a", 0, 0, 0], ["Au", "3c", 0, 0.5, 0.5]], "relaxed_in": "LAK", "starting_structure": "a calculated one from the Materials Project", "before_relaxation": {"space_group": "Pm-3m", "cell": {"a": 4.071}, "sites": [["Pd", "1a", 0, 0, 0], ["Au", "3c", 0, 0.5, 0.5]]}}, "values": {"volume_Å3_per_atom": 18.39, "density_g_per_cm3": 15.74, "formation_energy_eV_per_atom": -0.095, "band_gap_eV": 0.0, "magnetic_order": "none"}, "notes_on_the_results": {"notes": ["Relaxed PdAu₃: space group Pm-3m, 4 atoms in the primitive cell, 18.39 Å³ per atom, 15.74 g/cm³", "Neighbours: Pd has 12 Au at 2.96 Å [cuboctahedron]. Au has 4 Pd at 2.96 Å and 8 Au at 2.96 Å [cuboctahedron].", "Formation energy: −0.095 eV per atom, from fcc Pd (space group Fm-3m, ferromagnetic in LAK, unlike the real metal) and fcc Au (space group Fm-3m).", "Magnetism: no moments. No lower state came from starting with parallel spins.", "Band gap (LAK): none, so it is a metal. The density of states at the Fermi level, averaged over about 0.1 eV, is 0.33 per eV per atom."]}, "run_times": {"this_calculation": ["The learned potential PET-MAD, first guess at the structure, which DFT may not use (4 atoms): 17 s on 4 vCPUs (AMD EPYC).", "VASP, LAK single point, 3 runs (4 atoms, light settings): from 37 s (5×5×5 k-mesh, spin-polarised) to 74 s (500 k-points, spin-polarised) on 4 vCPUs (Intel Xeon), summing to 2.5 min.", "The learned potential PET-OMat, finite-difference Hessian to precondition DFT's relaxation, 2 runs (4 atoms): 9 to 11 s each on 4 vCPUs (AMD EPYC).", "VASP, LAK relaxation (4 atoms, 250 k-points, 4 steps): 2.4 min on 4 vCPUs (Intel Xeon).", "VASP, LAK relaxation (4 atoms, 1,458 k-points, 3 steps): 2.1 min on 16 vCPUs (AMD EPYC).", "VASP, LAK single point with band energies (4 atoms, 686 k-points, bands at 78 k-points): 2.3 min on 4 vCPUs (Intel Xeon).", "Together these used 65 vCPU-minutes."]}}